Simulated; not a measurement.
{"formula": "NH4PH2S2", "space_group": "Cmme", "property": "effective masses", "method": {"name": "r²SCAN+rVV10 without spin–orbit coupling or phonons, as the bare bands' conductivity masses, averaged over each edge's carriers at 300 K", "program": "The DFT code and BoltzTraP2 26.3.1", "known_error": "We have no test on crystals of molecules, whose masses depend strongly on the functional, and whose real carriers often hop as small polarons."}, "notes": ["A carrier's mass is the harmonic mean over directions.", "The distance to the next band is the least at one k-point, among the states within 0.1 eV of the edge.", "Coordinates of k are in the reciprocal axes of the conventional cell.", "The remaining notes are on the crystal's structure and ground state.", "In a crystal of molecules, the gap in r²SCAN+rVV10 was typically 35 to 45% narrower than by G₀W₀ in our tests."], "values": {"electron_mass_mₑ": 0.52, "electron_masses_by_direction_mₑ": {"along b": 0.2, "along a": 2.2, "along c": 2.9}, "electron_density_of_states_mass_mₑ": 1.1, "effective_density_of_conduction_states_at_300_K_per_cm3": 2.9e+19, "conduction_bottom_at": "Γ", "distance_to_the_next_conduction_band_eV": 0.18, "hole_mass_mₑ": 0.84, "hole_masses_by_direction_mₑ": {"along b": 0.44, "along c": 0.8, "along a": 32}, "hole_density_of_states_mass_mₑ": 1.8, "effective_density_of_valence_states_at_300_K_per_cm3": 6.3e+19, "valence_top_at": "zone-boundary point k = (0, 1, 0)", "distance_to_the_next_valence_band_eV": 0.07}, "structure": {"cell": {"a": 8.581, "b": 13.605, "c": 4.166}, "sites": [["N", "4a", 0.25, 0, 0], ["H", "8n", 0.1267, 0.25, 0.0771], ["H", "16o", 0.1812, 0.0439, 0.8565], ["P", "4g", 0, 0.25, 0.2924], ["S", "8m", 0, 0.1207, 0.5216]], "relaxed_in": "r²SCAN+rVV10", "starting_structure": "a calculated one, made by putting other elements into a structure from the Materials Project or the Crystallography Open Database and relaxing it with the learned potential PET-OMat"}, "ground_state": {"method": "r²SCAN+rVV10", "program": "dft", "energy_above_hull_meV_per_atom": 0, "magnetic_order": "none"}, "run_times": {"this_property": ["r²SCAN+rVV10 single point with band energies, 6 runs (20 atoms, 54 k-points): from 8 s (bands at 48 k-points) to 20 s (bands at 320 k-points) on 16 vCPUs (Intel Xeon), summing to 63 s.", "BoltzTraP2, band interpolation and Boltzmann transport (20 atoms, 5 bands, 742 irreducible k-points): 13 s on 4 vCPUs (AMD EPYC).", "Together these used 18 vCPU-minutes."]}}